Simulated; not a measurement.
{"formula": "Tl2HgUBr8", "space_group": "P2/m", "property": "magnetic ground state among collinear orders", "method": {"name": "r²SCAN+U (U = 1 eV on uranium)", "program": "dft", "known_error": "On oxides and halides of Ce and uranium we have tested it on only two measured magnets, which are too few to give its error."}, "notes": ["The moments are spins alone, and a site's is that within a sphere whose radius is about 0.4 of its atom's shortest bond.", "The values with spin–orbit coupling rest on a further run, with no atom moved and the spins started along c. All the others leave it out. A small change in an actinide's spin doesn't show that the coupling matters little.", "The moments on uranium are the spins alone, without the orbital moment, which opposes the spin and is usually as large or larger. The real moments on uranium, and their order, may be quite different, or they may vanish.", "In our tests on UO₂, CeO₂ and CeF₃, the gap in r²SCAN+U was about 1 to 3 eV too narrow (against the measured gaps in Chen and Kaltsoyannis, J. Phys. Chem. C 126, 11426, 2022; Lukens et al., Chemical Science, 2023; and Itoh et al., Journal of Luminescence, 2009)."], "caution": "Some of these results are doubtful; see the notes after them.", "structure": {"cell": {"a": 6.962, "b": 9.452, "c": 7.15, "beta": 94.03}, "sites": [["Tl", "2i", 0, 0.2492, 0], ["Hg", "1g", 0.5, 0, 0.5], ["U", "1h", 0.5, 0.5, 0.5], ["Br", "2m", 0.3079, 0, 0.1985], ["Br", "2n", 0.2717, 0.5, 0.1563], ["Br", "4o", 0.2681, 0.2881, 0.6328]], "relaxed_in": "r²SCAN+U (U = 1 eV on uranium)", "starting_structure": "a calculated one from the Alexandria database"}, "values": {"magnetic_order": "ferromagnetic", "kind_of_order_is_decided_in_this_method": false, "net_moment_μB_per_formula_unit": 2.0, "magnetisation_T": 0.05, "site_moments_μB": {"U": 1.95}, "with_spin_orbit": {"sizes_of_spin_moments_μB": {"U": 1.82}, "net_spin_moment_μB_per_formula_unit": 1.89}, "without_it_on_the_same_k_points": {"sizes_of_spin_moments_μB": {"U": 1.95}, "net_spin_moment_μB_per_formula_unit": 2.0}}, "ground_state": {"method": "r²SCAN+U", "program": "dft", "energy_above_hull_meV_per_atom": 40}, "notes_on_the_results": {"notes": ["The lowest orders that were compared lie within 1 meV per magnetic atom of each other, so in this method the crystal would order only below about 10 K, if at all, unless other pairs of spins couple more strongly.", "The magnetic order is undecided, since the lowest states are too close to rank with confidence. One of them has opposed spins and no net moment, and the values are for another.", "This is the lowest state found from nine collinear starts. With the full k-points, and relaxed only where that promised a gain, the best other state, in which the share of U–U pairs that are opposed is all at 6.96 Å, none at 7.15 Å and all at 9.45 Å, lies within 0.1 meV per U of it. The gap depends on the order: in r²SCAN+U and on the same k-points, another state, with opposed spins and no net moment, has a gap that is 0.10 eV wider.", "The electrons with a U may settle in several states, and this is the lowest that a search found in this cell."]}}